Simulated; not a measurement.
{"formula": "SrAlB3O7", "space_group": "Cmme", "property": "surface energy and band edges", "of": {"face": "(2 2 1)", "termination": "half a plane of O, with half a plane of O at 0.19 Å and BO at 0.69 Å beneath it as cut"}, "method": {"name": "r²SCAN on a slab, with HSE06 for the band edges that are marked so", "program": "dft", "known_error": "In our tests on ten faces, ionisation energies were on average 0.4 eV off in HSE06 and 0.8 in r²SCAN, and up to 1.1 and 1.7 too low (MgO), and seven faces' affinities 0.3 and 0.4 eV off on average, and up to 0.9 and 1.2; the surface energy is untested."}, "notes": ["The band edges are the crystal's own, and leave out the face's states in the gap.", "The cut isn't flat, but goes round some atoms.", "The slab is bare and stoichiometric. A learned potential (PET-OMat) chose its cut and starting positions, from which r²SCAN relaxed it, with its middle held. A reconstruction may have been missed.", "The remaining notes are on the crystal's structure and ground state.", "The gap in r²SCAN is typically 20 to 30% too narrow, by our tests."], "caution": "Some of these results are doubtful; see the notes after them.", "structure": {"cell": {"a": 8.089, "b": 11.849, "c": 4.41}, "sites": [["Sr", "4e", 0.25, 0.25, 0], ["Al", "4c", 0, 0, 0], ["B", "4b", 0.25, 0, 0.5], ["B", "8m", 0, 0.1353, 0.4629], ["O", "4g", 0, 0.25, 0.3462], ["O", "8m", 0, 0.1282, 0.7779], ["O", "16o", 0.145, 0.072, 0.304]], "relaxed_in": "r²SCAN", "starting_structure": "a guess, made by putting other elements into another crystal's structure, and relaxing or resizing it with learned potentials", "slab": {"atoms": 144, "thickness_A": 16.0, "surface_cell": {"a": 7.17, "b": 11.37, "gamma": 76.7}}}, "values": {"surface_energy_J_per_m2": 1.08, "ionisation_energy_eV": 7.75, "electron_affinity_eV": 1.54, "ionisation_energy_hse06_eV": 8.56, "electron_affinity_hse06_eV": 1.12, "gap_at_face_eV": 4.31, "filled_surface_states_above_valence_top_eV": 1.61, "empty_surface_states_below_conduction_bottom_eV": 0.29, "tensile_surface_stress_averaged_over_directions_N_per_m": 0.9, "outer_atoms_move_out_from_slab_middle_A": {"O": 0.12}}, "ground_state": {"method": "r²SCAN", "program": "dft", "energy_above_hull_meV_per_atom": 0, "magnetic_order": "none"}, "notes_on_the_results": {"notes": ["The face's states suggest that broken B–O bonds are left dangling, and a face that rebonds can have a far lower energy and other band edges.", "The gap is wider than any in our tests, so the band edges may be off by more than in those.", "The cut breaks 10.1 Sr–O (2.53 to 2.67 Å), 5.0 Al–O (1.81 to 1.97 Å) and 5.0 B–O (1.48 to 1.56 Å) bonds per nm², for the two new faces together."]}, "run_times": {"this_property": ["The learned potential PET-OMat, first guess at the structure, which DFT may not use (24 atoms): 12 s on 4 vCPUs (AMD EPYC).", "The learned potential PET-OMat, screening and relaxations of candidate slabs, 3 runs (at most 128 atoms): from 3.2 min (1 face) to 25 min (13 faces) on 16 vCPUs (AMD EPYC), summing to 34 min.", "r²SCAN relaxation in a fixed cell, 6 runs (cell with vacuum): from 19 s (48 atoms, 8 k-points, 6 steps) to 99 s (144 atoms, 6 k-points, 7 steps) on 16 vCPUs (Intel Xeon), summing to 5.4 min.", "r²SCAN single point, 8 runs (cell with vacuum): from 17 s (72 atoms, 15 k-points) to 92 s (144 atoms, 9 k-points) on 16 vCPUs (Intel Xeon), summing to 5.6 min.", "r²SCAN single point, 5 runs: from 12 s (24 atoms, 75 k-points) to 59 s (48 atoms, 15 k-points, cell with vacuum) on 4 vCPUs (Intel Xeon), summing to 2.7 min.", "r²SCAN single point with band energies, 3 runs (cell with vacuum): from 84 s (72 atoms, 15 k-points, bands at 26 k-points) to 3.2 min (144 atoms, 9 k-points, bands at 16 k-points) on 16 vCPUs (Intel Xeon), summing to 7.4 min.", "r²SCAN single point with band energies (24 atoms, 45 k-points, bands at 1 k-point): 13 s on 4 vCPUs (Intel Xeon).", "HSE06 single point with band energies (24 atoms, 45 k-points, bands at 2 k-points): 9 s on 16 vCPUs (Intel Xeon).", "HSE06 single point, 3 runs (cell with vacuum): from 59 s (48 atoms, 6 k-points) to 3.5 min (96 atoms, 4 k-points) on 16 vCPUs (Intel Xeon), summing to 6.3 min.", "Together these used 16 vCPU-hours.", "These runs were for 3 cuts of its faces together."]}}